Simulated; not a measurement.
{"formula": "Pd2AgAs", "space_group": "Cmcm", "property": "orbital make-up of the electronic states", "method": {"name": "r²SCAN, with Löwdin's projections of the states", "program": "our DFT code", "known_error": "In our tests on 61 crystals, our DFT code and VASP agreed within 0.05 eV on a centre and 1 point on a share nine times in ten, but another choice of orbitals often changes a share by 10 to 60% of itself, and typically moves a centre by 0.1 eV, or by 0.3 for an early metal's d and 0.7 for a metal's p."}, "notes": ["Our DFT code projects the states on free atoms' orbitals, made orthogonal by Löwdin's method, and our own script averages over energy, so counts and shares are approximate.", "A shell's centre is the mean energy of the middle 80% of its filled states, over all its element's atoms, and its marks are the means around their 10% and 90% points. Its count includes its share of the bonds, so a formally empty shell has one too.", "Energies are from the Fermi level, and states are counted down to −12 eV, or −17 for As 4s and As 4p. A shell may have gaps between its marks, so its centre is a mean and needn't be a level. Weight in a distant band can pull a mark far out, and the centre too.", "Densities of states are of both spins, and are converged to about 5%, except beside narrow peaks and in dips. Those at the Fermi level are averaged over about 0.1 eV, so beside a steep edge they take in its tail.", "The rest of the states lies in shells that aren't named, such as most elements' outer s, or in no orbital, as between the atoms. Most metals' empty p shells aren't projected on, so their neighbours' counts and shares take in part of that weight."], "values": {"filled_shells": {"Pd 4d": {"electrons_per_atom": 9.2, "centre_eV": -3.3, "lower_mark_eV": -5.5, "upper_mark_eV": -1.7}, "Ag 4d": {"electrons_per_atom": 9.8, "centre_eV": -4.63, "lower_mark_eV": -5.7, "upper_mark_eV": -3.0}, "As 4s": {"electrons_per_atom": 1.7, "centre_eV": -11.86, "lower_mark_eV": -13.2, "upper_mark_eV": -2.7}, "As 4p": {"electrons_per_atom": 3.5, "centre_eV": -4.94, "lower_mark_eV": -6.8, "upper_mark_eV": -0.9}}, "states_at_the_fermi_level_per_eV_per_atom": 0.33, "mean_states_per_eV_per_atom_in_ranges_from_the_fermi_level": {"−1.5 to 0 eV": 0.41, "−0.3 to 0 eV": 0.27, "0 to 0.3 eV": 0.42, "0 to 1.5 eV": 0.36}, "shares_at_the_fermi_level_percent": {"Pd 4d": 39, "As 4p": 34, "As 4s": 4, "Ag 4d": 3, "the rest": 20}, "states_at_the_fermi_level_per_eV_per_atom_of_its_element": {"Pd 4d": 0.25, "Ag 4d": 0.046, "As 4s": 0.057, "As 4p": 0.45}}, "structure": {"cell": {"a": 3.476, "b": 10.402, "c": 7.215}, "sites": [["Pd", "8f", 0, 0.1367, 0.0435], ["Ag", "4c", 0, 0.4636, 0.25], ["As", "4c", 0, 0.7404, 0.25]], "relaxed_in": "r²SCAN", "starting_structure": "a calculated one from the Alexandria database"}, "ground_state": {"method": "r²SCAN", "program": "our DFT code", "energy_above_hull_meV_per_atom": 35, "magnetic_order": "none"}, "notes_on_the_results": {"notes": ["Within 1.5 eV of the Fermi level the density of states, per eV and atom and averaged over about 0.1 eV, is highest (0.64) at the lower end of that range. Within 1.5 eV of the Fermi level it is lowest (0.25) at −0.25 eV."]}, "run_times": {"this_property": ["Our DFT code, r²SCAN single point with density of states (8 atoms, 605 k-points, 3,600-point k-mesh for the density of states): 28 s on 16 vCPUs (AMD EPYC)."]}}